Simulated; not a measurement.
{"property": "capture of carriers at a defect's level", "host": "α-Al₂O₃", "formula": "Al2O3", "space_group": "R-3c", "defect": "Ga on a site of Al next to an interstitial H", "symbol": "Ga_Al–H_i", "level": "(+1/0)", "method": "Every value is calculated by DFT, and not measured, in our plane-wave PAW DFT code. Each is under its method's name: the screened hybrid HSE06; DD-r²SCAN, which is r²SCAN with a share of 1/ε∞ = 0.322 of unscreened exact exchange; the middle-range hybrid HISS; or plain r²SCAN, whose gap is too narrow. The cell has 190 sites, on r²SCAN's lattice, with one mean-value k-point and smooth cutoffs centred on 510 eV (HSE06 and HISS) and 540 eV (DD-r²SCAN and r²SCAN). Each charge's start came from a search of many sites, shapes and spins in r²SCAN and HSE06, on an earlier build. HSE06 relaxed those starts. To find two states that a downhill path joins, one charge's structure is then given the other charge and relaxed. Each method relaxed both states at those spins, and followed each along the line through the minima, with closed shells kept unpolarised. Lower electronic states were searched for at both minima's structures, and not at the other points. The points take a looser SCF tolerance than the default, which moved a test's energy by under 0.2 meV. Where the carrier leaves its orbital on the defect, the difference of the two curves is extended as a straight line. Levels have Kumagai and Oba's correction (Phys. Rev. B 89, 195205), and count from that method's own band edges. The ions beyond the cell are added, as a second vibration that a point charge displaces, to the relaxation energies, Huang–Rhys factors, light, barriers and cross-sections. Cross-sections follow Alkauskas, Yan and Van de Walle (Phys. Rev. B 90, 075202), on each method's anharmonic curves. All take HSE06's electron–phonon coupling with the bands within 26 meV of the edge, uncorrected for the cell's charge, and a point charge's Sommerfeld factor at HSE06's harmonic mean mass. That analysis is by our own code. There is no spin–orbit coupling, dispersion term, vibrational entropy or narrowing of the gap by vibrations.", "lab_check": {"result": "This kind missed most of the marks that were set before it was compared with measurements. Only its levels passed. The figures are HSE06's, mostly for Si, Ge and GaN, and no gate oxide or silicon nitride was checked.", "levels": "Passed in HSE06 and DD-r²SCAN, and missed in the other two. 55 of 57 were found, and missed by 0.13 eV on average (10% of the gap), and by up to 0.67. DD-r²SCAN's missed by 0.13, HISS's by 0.18 and r²SCAN's by 0.28. Differences within a host missed by 0.14 eV, which is 90% of their mean size, though those over 0.2 eV had the right sign in 93% of pairs. The only three in oxides (Ga₂O₃ and ZnO) were all about 0.4 eV too shallow (34 to 71% of their depth). HSE06's gaps of GaN and AlN are 8% too narrow, and the other hybrids' 5 to 16% too wide. Oxides' gaps may be further off.", "relaxation_energies": "Missed. 20 were too large by 0.17 eV on average (53% of the measured mean), as an offset and not a factor, and the other hybrids' were larger still. In GaN about 0.07 eV of that comes from how the measured ones are defined. Changes within a host were good to 28%, and those over 0.1 eV had the right sign in 96% of pairs. Ten phonon energies were 37% too low, largely as they leave out the ions beyond the cell.", "light": "Missed. All 16 energies were too low, by 0.45 eV on average (17%; DD-r²SCAN's missed by 12% and HISS's by 11%) and by up to 1.3 in ZnO, though changes over 0.2 eV within a host all had the right sign. Ten widths in GaN were within 11% on average, but their order was unreliable.", "cross_sections": "Missed badly. 30 of 44 got a value. The 16 that release under three times their relaxation energy were off by a median factor of 10, and by up to 10⁵. The other 14 were off by a median factor of about 6,000, and by up to 10¹⁰ or more, nearly all too low, as were all 7 at attractive centres.", "barriers": "Missed. The cross-sections' own had a value for only 11, which missed by 0.02 eV on average, or as much as their size. Of the 16 classical barriers on the curves, 8 were under 0.1 eV, and the rest were 0.12 to 2.3 eV. So a high barrier or a small cross-section here doesn't show that the real capture is slow."}, "known_error": "A random sample, of 69 levels of 25 defects, was repeated in HSE06 in a cell about twice as large, at one k-point. In gaps over 2 eV the levels moved by 0.3% of the gap on average, the relaxation energies by 1.5% of their mean and the barriers by 5% of theirs. In narrower gaps those were 1.3%, 7% and 27%, the last mostly in a few cases. Cross-sections typically moved under twofold, but at worst by over 10⁵ (in Ge). By the later, fuller set of those repeats, about one in nine distances between the minima, and one in seven Huang–Rhys factors, moved by 10% or more. Searching 26 crossings in all coordinates changed their barriers by about 20% of their mean, and lowered 5 by over 0.1 eV. In a small cell, VASP's HSE06 repeated 172 sums of the two relaxation energies to 0.3% of their mean in the wider gaps, and to 0.5% in the narrower. In one more it ended in another electronic state, and was 55% higher. A barrier that rests on an extended curve is rough. Searching 61 defects again, with three times the random moves, found a lower state at 7 of their 183 stable charges (4%).", "definitions": "Q is the mass-weighted distance along the straight line from the higher charge's minimum (x = 0) to the lower's (x = 1). A charge's relaxation energy is its energy at the other's structure above its own minimum. Its phonon energy is from the cell's curvature along Q about that minimum, and its Huang–Rhys factor counts the phonons in its relaxation. A barrier on the curves is the least classical energy at which the two states meet, with the carrier at its band's edge. Tunnelling or a crossing off the line can make a real activation energy far lower, and a repulsive centre's field adds to it. Marcus's is (released − λ)²/4λ, for the mean relaxation energy λ, where the two are within twofold. A capture is inverted if it releases more than the final charge's relaxation energy. Light's energies are vertical ones, between the level and that band's edge. They're given where they lie in the gap and both charges keep the carrier on the defect, and don't show that it glows. A width is at half height, for a Gaussian. It takes one vibration along the line for all those in the cell, and so is narrower than they would give wherever soft and stiff ones both take part. A cross-section is for direct capture by many phonons alone, into one final structure, and is the coefficient over √(3kT/m), with the density-of-states mass. It leaves out capture through excited or hydrogen-like states, other vibrations, Auger capture and light, so a real one can be far larger. The carrier is taken to be in its band, though many oxides trap holes by themselves. A host's atom between the sites, with an empty site beside it, has sometimes just swung aside by about 1 Å, with its bonds whole. A small v is a vacancy.", "notes_with_values_in_HSE06_unless_they_name_another_method": ["Some of these results are doubtful; see the notes after them."], "band_gap_eV": {"HSE06": 8.11, "DD-r²SCAN": 10.15, "HISS": 9.45, "r²SCAN": 7.15}, "level_above_valence_band_eV": {"HSE06": 6.92, "DD-r²SCAN": 8.15, "HISS": 7.75, "r²SCAN": 6.09}, "distance_between_the_minima_u½Å": {"HSE06": 2.36, "DD-r²SCAN": 2.52, "HISS": 2.47, "r²SCAN": 2.35}, "longest_move_of_an_atom_Å": {"HSE06": 0.51, "DD-r²SCAN": 0.5, "HISS": 0.48, "r²SCAN": 0.52}, "part_of_each_relaxation_energy_from_ions_beyond_the_cell_eV": 0.39, "states": [{"charge": 1, "net_spin_μB": 0, "structure_in_HSE06": "One H lies between the sites, with 1 O at 0.99 Å. One Ga lies on a 6-fold site of Al, with 6 O at 1.85 to 2.28 Å. Those two atoms are 2.98 Å apart.", "relaxation_energy_eV": {"HSE06": 1.91, "DD-r²SCAN": 2.09, "HISS": 2.09, "r²SCAN": 1.86}, "phonon_energy_meV": {"HSE06": 55, "DD-r²SCAN": 54, "HISS": 55, "r²SCAN": 55}, "Huang_Rhys_factor": {"HSE06": 31.0, "DD-r²SCAN": 35.0, "HISS": 35.0, "r²SCAN": 31.0}}, {"charge": 0, "net_spin_μB": 1, "structure_in_HSE06": "One H lies between the sites, with 1 O at 0.98 Å. One Ga lies on a 6-fold site of Al, with 5 O at 1.89 to 2.29 Å. Those two atoms are 3.44 Å apart.", "relaxation_is_a_rough_one_from_an_extended_curve_in": "HSE06, DD-r²SCAN, HISS and r²SCAN", "relaxation_energy_eV": {"HSE06": 1.75, "DD-r²SCAN": 1.97, "HISS": 2.0, "r²SCAN": 1.64}, "phonon_energy_meV": {"HSE06": 50, "DD-r²SCAN": 50, "HISS": 51, "r²SCAN": 50}, "Huang_Rhys_factor": {"HSE06": 31.0, "DD-r²SCAN": 35.0, "HISS": 35.0, "r²SCAN": 29.0}}], "electron_capture": {"reaction": "Ga_Al–H_i(+1) + e⁻ → Ga_Al–H_i(0)", "centre": "attractive", "energy_released_eV": {"HSE06": 1.19, "DD-r²SCAN": 2.0, "HISS": 1.7, "r²SCAN": 1.06}, "barrier_rests_on_an_extended_curve_in": "HSE06, DD-r²SCAN, HISS and r²SCAN", "barrier_on_the_curves_eV": {"HSE06": 0.06, "DD-r²SCAN": 0.0, "HISS": 0.02, "r²SCAN": 0.06}, "Marcus's_barrier_eV": {"HSE06": 0.06, "DD-r²SCAN": 0.0, "HISS": 0.01, "r²SCAN": 0.07}, "absorbed_light_that_frees_the_carrier_eV": {"HSE06": 3.1, "DD-r²SCAN": 4.1, "HISS": 3.79, "r²SCAN": 2.92}, "doubts_on_the_cross_section": "A value over 1.1e-13 cm² passes what s-wave scattering allows at 300 K, so it only shows that the capture is very fast.", "direct_multiphonon_cross_section_at_300_K_cm²": {"HSE06": 5.6e-13, "DD-r²SCAN": 3.2e-12, "HISS": 1.9e-12, "r²SCAN": 4.7e-13}, "its_range_among_the_hybrids_in_decades": 0.8, "in_HSE06": {"coupling_eV_per_u½Å": 0.23, "coupling_taken_at": "Ga_Al–H_i(0)", "Sommerfeld_factor_at_300_K": 10.0, "coefficient_at_300_K_cm³_per_s": 1.1e-05, "cross_section_cm²": {"150 K": 9.7e-13, "450 K": 4.4e-13}, "its_activation_energy_near_300_K_eV": -0.02}}, "hole_capture": {"reaction": "Ga_Al–H_i(0) + h⁺ → Ga_Al–H_i(+1)", "centre": "neutral", "energy_released_eV": {"HSE06": 6.92, "DD-r²SCAN": 8.15, "HISS": 7.75, "r²SCAN": 6.09}, "barrier_on_the_curves_eV": {"HSE06": "over 2.5", "DD-r²SCAN": "over 2.5", "HISS": "over 2.5", "r²SCAN": "over 2.5"}, "Marcus's_barrier_eV": {"HSE06": "over 2.5", "DD-r²SCAN": "over 2.5", "HISS": "over 2.5", "r²SCAN": "over 2.5"}, "emitted_light_eV": {"HSE06": 5.02, "DD-r²SCAN": 6.05, "HISS": 5.66, "r²SCAN": 4.23}, "its_width_at_0_K_eV": {"HSE06": 0.75, "DD-r²SCAN": 0.77, "HISS": 0.78, "r²SCAN": 0.74}, "doubts_on_the_cross_section": "In HSE06 the capture releases over three times its relaxation energy, where one vibration gives far too little, and other routes usually take over.", "direct_multiphonon_cross_section_at_300_K_cm²": {"HSE06": "under 1e-24", "DD-r²SCAN": "under 1e-24", "HISS": "under 1e-24", "r²SCAN": "under 1e-24"}, "in_HSE06": {"coupling_eV_per_u½Å": 0.017, "coupling_taken_at": "Ga_Al–H_i(0)", "Sommerfeld_factor_at_300_K": 1.0}}, "agreement_between_methods": {"the_level_lies": {"in the gap's upper half": "HSE06, DD-r²SCAN, HISS and r²SCAN"}, "the_lower_barrier_on_the_curves_is": {"the electron's": "HSE06, DD-r²SCAN, HISS and r²SCAN"}, "the_electron's_capture_is": {"not inverted": "HSE06, HISS and r²SCAN", "inverted": "DD-r²SCAN"}, "the_hole's_capture_is": {"inverted": "HSE06, DD-r²SCAN, HISS and r²SCAN"}, "range_of_λ_among_the_hybrids_as_percent_of_its_mean": 11}, "atoms_in_HSE06": {"orbital_that_takes_the_carrier": "By Löwdin's projections at x = 0.4 and one k-point, which can make like atoms differ, it has 42% on Ga1 (mostly s), 8% on O4 (mostly p) and 7% on O5 (mostly p), and 6% on the half of the atoms that is furthest from the defect.", "bonds_and_near_distances_that_change_most_Å_from_+1_to_0": ["O6–Ga1 2.014 → 2.274", "O1–Ga1 2.284 → 2.517", "O7–Ga1 2.067 → 2.287", "O4–Al4 2.001 → 1.867", "Al1–O1 2.168 → 2.053", "O5–Ga1 1.886 → 1.982"], "columns": "atom | place at x = 0, in Å from the defect's middle | move to x = 1, in Å | moments at x = 0 and 1, in μB | Bader charges likewise", "nearest_atoms": ["H1 | 0.89 -0.34 -1.15 | 0.45 0.17 -0.15 | 0.00 0.01 | 0.62 0.60", "Ga1 | -0.89 0.34 1.15 | 0.04 0.02 0.15 | 0.00 0.40 | 2.04 1.46", "O1 | 0.80 0.28 -0.39 | 0.07 -0.04 -0.15 | 0.00 0.05 | -1.53 -1.55", "O2 | -0.06 -1.06 -2.40 | -0.03 -0.05 -0.07 | 0.00 0.00 | -1.70 -1.72", "O3 | -2.57 0.26 1.91 | -0.06 0.00 0.02 | 0.00 0.05 | -1.61 -1.62", "O4 | -0.05 1.87 1.85 | 0.02 0.17 0.09 | 0.00 0.10 | -1.60 -1.64", "O5 | 0.14 -1.05 1.90 | 0.06 -0.13 0.07 | 0.00 0.10 | -1.61 -1.65", "O6 | -1.56 -0.88 -0.31 | -0.06 -0.06 -0.09 | 0.00 0.06 | -1.64 -1.69", "Al1 | -0.94 0.42 -1.66 | 0.05 -0.04 0.09 | 0.00 0.01 | 2.58 2.59", "O7 | -1.54 1.64 -0.32 | -0.02 0.08 -0.08 | 0.00 0.06 | -1.65 -1.69", "O8 | 2.30 0.49 -2.47 | 0.02 -0.02 -0.04 | 0.00 0.01 | -1.72 -1.71", "Al2 | 1.65 -1.09 0.68 | -0.06 0.01 -0.02 | 0.00 0.02 | 2.59 2.59", "Al3 | 1.62 1.82 -1.19 | -0.02 0.04 0.01 | 0.00 0.01 | 2.59 2.58", "O9 | 0.84 -2.47 -0.27 | -0.01 -0.02 -0.01 | 0.00 0.00 | -1.72 -1.72", "Al4 | -0.82 3.12 3.21 | 0.02 0.03 0.01 | 0.00 0.01 | 2.59 2.59"]}, "curves_in_HSE06": {"columns": "x | Q in u½Å | the cell's energy in eV above its own minimum, of Ga_Al–H_i(+1) | of Ga_Al–H_i(0). Brackets mark a point that the curve leaves out, as one charge's electrons are changing their state there or before it, and a dash one that wasn't obtained.", "points": ["-1.00 | -2.35 | 2.618 | (3.870)", "-0.76 | -1.78 | 1.420 | (2.683)", "-0.52 | -1.22 | 0.625 | (1.886)", "-0.28 | -0.66 | 0.170 | (1.400)", "0.00 | 0.00 | 0.000 | (1.069)", "0.20 | 0.47 | 0.075 | (0.816)", "0.40 | 0.94 | 0.280 | 0.512", "0.60 | 1.41 | 0.594 | 0.243", "0.80 | 1.89 | 1.005 | 0.063", "1.00 | 2.36 | 1.511 | 0.000", "1.30 | 3.06 | 2.453 | 0.154", "1.59 | 3.74 | 3.576 | 0.605", "1.89 | 4.45 | 4.983 | 1.391", "2.22 | 5.23 | 6.763 | 2.583"]}, "host_crystal": {"primitive_cell_Å": ["-4.7596 0.0000 0.0000", "2.3798 -4.1219 0.0000", "-2.3798 1.3740 4.3321"], "supercell_matrix": [[-2, -3, -1], [0, 2, -1], [3, 0, -1]], "nearest_image_Å": 12.7, "means_over_directions_in_r²SCAN": {"optical_permittivity": 3.1, "static_permittivity": 10.1, "mean_longitudinal_optical_phonon_meV": 108}, "masses_of_one_band_and_valley_in_HSE06": {"electron": {"density_of_states": 0.38, "harmonic_mean": 0.38}, "hole": {"density_of_states": 2.1, "harmonic_mean": 0.9}}}, "notes_on_the_results": {"notes_with_values_in_HSE06_unless_they_name_another_method": ["This Ga_Al–H_i(0) lies 0.79 eV above the lowest that was found at that charge, and so is metastable. The level between the two charges' lowest states is at 6.13 eV from the valence band's edge.", "Ga_Al–H_i(0) is never the lowest charge (a negative U), by at least 0.80 eV: +1 and -1 are equal at 5.33 eV from the valence band's edge."]}, "run_times": ["HSE06 relaxation and search for lower electronic states in our DFT code, 4 runs (191 atoms): 25 to 39 s each on one H100.", "HSE06 in our DFT code: both charges' relaxations, the points of both curves, and the searches for lower electronic states (191 atoms): 198 s on one H100.", "HSE06 relaxation of the perfect supercell, and band edges in the primitive cell, in our DFT code (190 atoms): 22 s on one H200.", "HSE06 electron–phonon couplings with the band edges in our DFT code (191 atoms): 105 s on one H100.", "DD-r²SCAN in our DFT code: both charges' relaxations, the points of both curves, and the searches for lower electronic states (191 atoms): 187 s on one H100.", "DD-r²SCAN relaxation of the perfect supercell, and band edges in the primitive cell, in our DFT code (190 atoms): 14 s on one H200.", "HISS in our DFT code: both charges' relaxations, the points of both curves, and the searches for lower electronic states (191 atoms): 206 s on one H100.", "HISS relaxation of the perfect supercell, and band edges in the primitive cell, in our DFT code (190 atoms): 28 s on one H200.", "r²SCAN in our DFT code: both charges' relaxations, the points of both curves, and the searches for lower electronic states (191 atoms): 554 s on 32 vCPUs (Intel Xeon 6975P-C).", "r²SCAN relaxation of the perfect supercell, and band edges in the primitive cell, in our DFT code (190 atoms): 12 s on 32 vCPUs (AMD EPYC)."]}